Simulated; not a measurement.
{"formula": "NaTl2TiCl6", "space_group": "P-1", "property": "relaxed structure and formation energy", "method": {"name": "r²SCAN+U+rVV10 (U = 1.4 eV on Ti)", "program": "our DFT code", "known_error": "On oxides and halides with a U in our tests, it missed measured formation enthalpies by 0.03 eV per atom and volumes by 2% on average. Its competing phases and elements may have used any of our builds. Put on one zero, their energies agreed within 0.13 meV per atom in nine of ten, but about one magnetic run in fifty ended in another state."}, "notes": ["A learned potential took the relaxation's first steps, and DFT finished it. No distortion of lower symmetry was looked for, except any that an order of spins or orbitals brings, so the crystal may be unstable against one.", "The values with spin–orbit coupling rest on a further run, with no atom moved and the spins started along c. All the others leave it out. In our tests on six compounds, our DFT code and VASP differed by 0.01 eV per atom on average in the coupling's effect on the formation energy.", "The hull is built from a list of measured and predicted phases of these elements, in the same method. Most of those were relaxed by a learned potential and then loosely by DFT, which in a few left the potential's cell as it was.", "The energies of the metals with a U, and of O₂, F₂ and Cl₂, each have a shift that is fitted to measured formation enthalpies.", "A label such as Cl1 counts that element's sites, in the structure's order.", "The formation energy is relative to bcc Na, hcp Tl, Ti's fitted energy and Cl₂'s fitted energy.", "Our list of phases has no other structure of this formula, so none was compared.", "Its gap is called direct or indirect in the zone of the magnetic cell, which is twice as large as the crystal's primitive cell and folds its bands.", "In our tests on five chlorides and bromides, the gap in r²SCAN with a U was up to 1.5 eV too narrow.", "r²SCAN+U+rVV10 can choose the wrong magnetic order, or give one to a crystal that really has none.", "A U can give moments to a compound with one d electron that really has none, as it does the metal SrVO₃, and VO₂, whose ions really pair.", "With a U, an order of the d orbitals can distort a crystal far more than it really does."], "caution": "Some of these results are doubtful; see the notes after them.", "values": {"formation_energy_eV_per_atom": -1.674, "energy_above_hull_meV_per_atom": 0, "band_gap_eV": 1.68, "gap_is_direct": false, "least_direct_gap_eV": 1.85, "density_g_per_cm3": 4.48, "volume_Å3_per_atom": 25.65, "magnetic_order": "antiferromagnetic", "kind_of_order_is_decided_in_this_method": false, "net_moment_μB_per_formula_unit": 0.0, "formation_energy_with_spin_orbit_eV_per_atom": -1.636, "band_gap_with_spin_orbit_eV": 1.67, "dimensions_of_bonding": 3, "is_polar": false, "nearest_neighbours_Å": {"Ti–Cl": 2.41, "Na–Cl": 2.67, "Tl–Cl": 3.23}, "neighbours": {"Na": "6 Cl (4 at 2.67 and 2 at 2.73 Å) [NaCl₆ octahedron]", "Tl": "8 Cl at 3.23 to 3.74 Å [3 more Cl at 3.92 to 4.00 Å]", "Ti": "6 Cl (2 at 2.41, 2 at 2.42 and 2 at 2.46 Å) [TiCl₆ octahedron]", "Cl1": "1 Ti at 2.41 Å, 1 Na at 2.67 Å and 2 Tl at 3.23 and 3.28 Å", "Cl2": "1 Ti at 2.46 Å, 1 Na at 2.73 Å and 4 Tl at 3.35 to 3.74 Å", "Cl3": "1 Ti at 2.42 Å, 1 Na at 2.67 Å and 2 Tl at 3.23 and 3.28 Å"}, "lowest_mixture_of_other_formulas": [{"formula": "Tl3Ti2Cl9", "space_group": "Cmc2_1", "share_of_atoms": 0.7, "formation_energy_eV_per_atom": -1.616, "structure_is_by_analogy": true}, {"formula": "NaCl", "space_group": "Fm-3m", "share_of_atoms": 0.2, "formation_energy_eV_per_atom": -2.091, "structure_is_from": "the Materials Project"}, {"formula": "TlCl", "space_group": "Pm-3m", "share_of_atoms": 0.1, "formation_energy_eV_per_atom": -1.158, "structure_is_from": "the Materials Project"}], "energy_above_that_mixture_meV_per_atom": -9}, "structure": {"cell": {"a": 6.991, "b": 7.078, "c": 7.136, "alpha": 119.44, "beta": 118.7, "gamma": 90.02}, "sites": [["Na", "1a", 0, 0, 0], ["Tl", "2i", 0.2526, 0.7423, 0.5003], ["Ti", "1e", 0.5, 0.5, 0], ["Cl", "2i", 0.2027, 0.3076, 0.9848], ["Cl", "2i", 0.269, 0.2826, 0.5263], ["Cl", "2i", 0.3248, 0.7971, 0.0156]], "relaxed_in": "r²SCAN+U+rVV10 (U = 1.4 eV on Ti)", "before_relaxation": {"source": "a calculated one from the Alexandria database", "space_group": "R-3", "cell": {"a": 7.391, "c": 17.409}, "sites": [["Na", "3a", 0, 0, 0], ["Tl", "6c", 0, 0, 0.2585], ["Ti", "3b", 0, 0, 0.5], ["Cl", "18f", 0.0303, 0.4539, 0.2473]]}}, "notes_on_the_results": {"notes": ["The lowest orders that were compared lie within 1 meV per magnetic atom of each other, so in this method the crystal would order only below about 10 K, if at all, unless other pairs of spins couple more strongly.", "The crystal's relaxation began in space group R-3 with 10 atoms in the primitive cell, and didn't keep that symmetry.", "Through its 6 Cl, Na shares edges with 8 Tl, and corners with 6 Ti. Through its 8 Cl, Tl shares edges with 4 Na, 6 Tl and 4 Ti, and corners with 4 Tl. Through its 6 Cl, Ti shares edges with 8 Tl, and corners with 6 Na.", "The magnetic order is undecided, since the lowest states are too close to rank with confidence.", "The gap depends on the order: in r²SCAN+U+rVV10 and on the same k-points, another state, with a net moment of 1.0 μB per formula unit, has a gap that is 0.07 eV narrower.", "Occupations of the d shells' natural orbitals, out of 1 for each spin, with U = 1.4 eV on Ti: Ti, majority 0.99, 0.26, 0.23, 0.10 × 2 and minority 0.23, 0.21, 0.09 × 2, 0.07.", "The electrons with a U may settle in several states, and this is the lowest that a search found in this cell. The orbitals with a U have less symmetry than the starting structure, and the atoms were free to follow."]}, "run_times": {"relaxation_and_ground_state": ["The learned potential PET-MAD, first guess at the structure, which DFT may not use (10 atoms): 19 s on 4 vCPUs (AMD EPYC).", "Our DFT code, r²SCAN+U+rVV10 single point (10 atoms, 50 k-points, spin-polarised): 60 s on 4 vCPUs (Intel Xeon).", "Our DFT code, r²SCAN+U+rVV10 search for the lowest filling of the orbitals, 3 runs (spin-polarised, light settings): from 87 s (20 atoms, 6 k-points) to 8.0 min (10 atoms, 12 k-points) on 4 vCPUs (Intel Xeon), summing to 17 min.", "Our DFT code, r²SCAN+U+rVV10 single point, 6 runs (10 atoms): from 19 s (48 k-points, light settings) to 83 s (50 k-points, spin-polarised) on 4 vCPUs (Intel Xeon), summing to 5.0 min.", "Our DFT code, r²SCAN+U+rVV10 single point, 15 runs (spin-polarised): from 5 s (10 atoms, 48 k-points) to 21 s (20 atoms, 24 k-points, light settings) on 16 vCPUs, summing to 3.4 min.", "Our DFT code, r²SCAN+U+rVV10 relaxation, 7 runs (spin-polarised): from 25 s (10 atoms, 48 k-points, 2 steps) to 4.5 min (10 atoms, 48 k-points, 18 steps) on 16 vCPUs, summing to 11 min.", "Our DFT code, r²SCAN+U+rVV10 single point with band energies, 3 runs (20 atoms, spin-polarised): from 16 s (18 k-points, bands at 13 k-points) to 95 s (90 k-points, bands at 73 k-points) on 16 vCPUs (Intel Xeon), summing to 3.0 min.", "Our DFT code, r²SCAN+U+rVV10+SOC single point with band energies (20 atoms, 18 k-points, bands at 13 k-points): 77 s on 16 vCPUs (Intel Xeon).", "Together these used 6.5 vCPU-hours."]}}